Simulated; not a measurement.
{"formula": "Ti4SnSb2", "space_group": "I-42d", "property": "relaxed structure and formation energy", "method": {"name": "r²SCAN", "program": "dft", "known_error": "On compounds other than oxides and halides in our tests, it missed measured formation enthalpies by 0.06 eV per atom and volumes by 1.6% on average. Its competing phases and elements may have used any of our builds. Put on one zero, their energies agreed within 0.13 meV per atom in nine of ten, but about one magnetic run in fifty ended in another state."}, "notes": ["A learned potential took the relaxation's first steps, and DFT finished it. No distortion of lower symmetry was looked for, except any that an order of spins or orbitals brings, so the crystal may be unstable against one.", "The values with spin–orbit coupling rest on a further run, with no atom moved and the spins started along c. All the others leave it out.", "The hull is built from a list of measured and predicted phases of these elements, in the same method. Most of those were relaxed by a learned potential and then loosely by DFT, which in a few left the potential's cell as it was.", "In our tests the cohesive energies of 22 transition metals missed by 0.4 eV per atom on average, and a compound carries its elements' errors in proportion.", "The states at the Fermi level are averaged over about 0.1 eV.", "The formation energy is relative to ω-Ti (lower in r²SCAN than its usual form), grey Sn and rhombohedral Sb.", "Our list of phases has no other structure of this formula, so none was compared.", "r²SCAN puts grey tin, the reference for Sn, about 0.1 eV per atom too far below white tin, the metal (against the real difference in Mehl et al., arXiv:2010.07168). So a metal's formation energy can be about 0.1 eV too high for each Sn atom, as our fit to measured intermetallics also finds, with a wide scatter. That changes its energy above the hull only where elemental Sn is a competing phase."], "caution": "Some of these results are doubtful; see the notes after them.", "structure": {"cell": {"a": 8.211, "c": 8.195}, "sites": [["Ti", "16e", 0.0812, 0.1674, 0.2963], ["Sn", "4a", 0, 0, 0], ["Sb", "8d", 0.3723, 0.25, 0.125]], "relaxed_in": "r²SCAN", "before_relaxation": {"source": "a calculated one from the Alexandria database", "space_group": "I-42d", "cell": {"a": 8.206, "c": 8.199}, "sites": [["Ti", "16e", 0.0812, 0.168, 0.2972], ["Sn", "4a", 0, 0, 0], ["Sb", "8d", 0.3722, 0.25, 0.125]]}}, "values": {"formation_energy_eV_per_atom": -0.47, "energy_above_hull_meV_per_atom": 44, "cohesive_energy_eV_per_atom": 4.34, "band_gap_eV": 0.0, "states_at_fermi_level_per_eV_per_atom": 0.46, "unenhanced_sommerfeld_coefficient_mJ_per_K2_per_mol_of_atoms": 1.08, "density_g_per_cm3": 6.66, "volume_Å3_per_atom": 19.73, "magnetic_order": "antiferromagnetic", "kind_of_order_is_decided_in_this_method": false, "net_moment_μB_per_formula_unit": 0.0, "formation_energy_with_spin_orbit_eV_per_atom": -0.471, "band_gap_with_spin_orbit_eV": 0.0, "states_at_fermi_level_with_spin_orbit_per_eV_per_atom": 0.46, "dimensions_of_bonding": 3, "is_polar": false, "nearest_neighbours_Å": {"Ti–Sb": 2.8, "Ti–Sn": 2.84}, "neighbours": {"Ti": "4 Sb at 2.80 to 2.87 Å, 2 Sn at 2.84 and 2.87 Å and 3 Ti (2 at 3.06 and 1 at 3.12 Å)", "Sn": "8 Ti (4 at 2.84 and 4 at 2.87 Å)", "Sb": "8 Ti at 2.80 to 2.87 Å"}, "shortest_distances_of_other_pairs_Å": {"Sn–Sb": 3.82, "Sb–Sb": 3.85}, "lowest_mixture_of_other_formulas": [{"formula": "Ti10Sb7", "space_group": "P-31m", "share_of_atoms": 0.405, "formation_energy_eV_per_atom": -0.566, "structure_is_by_analogy": true}, {"formula": "Ti10Sn6Sb", "space_group": "P-31m", "share_of_atoms": 0.405, "formation_energy_eV_per_atom": -0.438, "structure_is_by_analogy": true}, {"formula": "TiSb", "space_group": "P6_3/mmc", "share_of_atoms": 0.191, "formation_energy_eV_per_atom": -0.567, "structure_is_from": "the Materials Project"}], "energy_above_that_mixture_meV_per_atom": 44}, "notes_on_the_results": {"notes": ["The magnetic order is undecided, since the lowest states are too close to rank with confidence. Only some starts reach its moments, and DFT often gives such a metal moments that the real one lacks, so this one's may not be real."]}, "run_times": {"relaxation_and_ground_state": ["The learned potential PET-MAD, first guess at the structure, which DFT may not use (14 atoms): 16 s on 4 vCPUs (AMD EPYC).", "r²SCAN single point, 8 runs (14 atoms): from 16 s (5×5×5 k-mesh, light settings) to 53 s (5×5×5 k-mesh, spin-polarised, light settings) on 4 vCPUs (Intel Xeon), summing to 4.0 min.", "r²SCAN single point, 30 runs (spin-polarised): from 8 s to 1.8 min (both of those: 14 atoms, 5×5×5 k-mesh, light settings) on 16 vCPUs, summing to 17 min.", "r²SCAN relaxation, 3 runs (14 atoms, 5 steps): from 9 s (192 k-points) to 63 s (7×7×7 k-mesh, spin-polarised) on 16 vCPUs, summing to 91 s.", "r²SCAN single point with band energies (14 atoms, 7×7×7 k-mesh, bands at 138 k-points, spin-polarised): 56 s on 16 vCPUs (AMD EPYC).", "r²SCAN single point with density of states (14 atoms, 4×4×4 k-mesh, 8×8×8 k-mesh for the density of states, spin-polarised): 41 s on 16 vCPUs (Intel Xeon).", "r²SCAN+SOC single point with density of states (14 atoms, 4×4×4 k-mesh, 8×8×8 k-mesh for the density of states): 88 s on 16 vCPUs (Intel Xeon).", "Together these used 6.2 vCPU-hours."]}}